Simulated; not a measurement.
{"formula": "MgHg2Te3", "space_group": "Cc", "property": "electric field gradients and quadrupole couplings", "method": {"name": "r²SCAN+rVV10", "program": "dft", "known_error": "These runs use's own PAW data, which differ from the ground state's."}, "notes": ["The gradients are for atoms at rest. Vzz is the tensor's principal value of largest size. A coupling is the size of eQVzz/h, for the isotope's tabulated quadrupole moment Q (Stone, IAEA, INDC(NDS)-0833, 2021). A site's number counts its element's sites in the structure's order.", "Spin–orbit coupling is left out, which can move the gradients at and beside Hg and Te. In our tests it moved some heavy elements' by next to nothing, and Bi's in Bi₂Se₃ by over half.", "The remaining notes are on the crystal's structure and ground state.", "The ground state's two gaps alone don't show whether spin–orbit coupling has inverted the bands.", "Without spin–orbit coupling, a narrow gap in r²SCAN+rVV10 of a compound of Sb, Te, Hg or Tl can be too wide as well as too narrow.", "With spin–orbit coupling a gap in r²SCAN+rVV10 is usually too narrow, unless the bands are inverted, so it needn't be nearer the real one than the gap without."], "caution": "Some of these results are doubtful; see the notes after them.", "values": {"sites": {"Mg": {"Vzz_1e21_V_per_m2": -0.128, "asymmetry": 0.6, "isotope": "25Mg", "quadrupole_coupling_size_MHz": 0.614, "highest_NQR_line_MHz": 0.173}, "Hg1": {"Vzz_1e21_V_per_m2": 0.74, "asymmetry": 0.64, "Vzz_axis": "at 62° to its shortest bond (to Te)", "isotope": "201Hg", "quadrupole_coupling_size_MHz": 6.88, "highest_NQR_line_MHz": 3.67}, "Hg2": {"Vzz_1e21_V_per_m2": -0.99, "asymmetry": 0.41, "Vzz_axis": "at 23° to its shortest bond (to Te)", "isotope": "201Hg", "quadrupole_coupling_size_MHz": 9.23, "highest_NQR_line_MHz": 4.74}, "Te1": {"Vzz_1e21_V_per_m2": -17.5, "asymmetry": 0.01}, "Te2": {"Vzz_1e21_V_per_m2": -17.2, "asymmetry": 0.01}, "Te3": {"Vzz_1e21_V_per_m2": -17.5, "asymmetry": 0.91}}}, "structure": {"cell": {"a": 7.952, "b": 13.766, "c": 7.975, "beta": 109.62}, "sites": [["Mg", "4a", 0, 0.0834, 0], ["Hg", "4a", 0.0018, 0.4177, 1.0023], ["Hg", "4a", 0.0038, 0.2487, 0.5044], ["Te", "4a", 0.3724, 0.0844, 0.1258], ["Te", "4a", 0.3805, 0.2517, 0.6277], ["Te", "4a", 0.3799, 0.4198, 0.1303]], "relaxed_in": "r²SCAN+rVV10", "starting_structure": "a calculated one from the Open Quantum Materials Database"}, "ground_state": {"method": "r²SCAN+rVV10", "program": "dft", "energy_above_hull_meV_per_atom": 13, "magnetic_order": "none"}, "notes_on_the_results": {"notes": ["We haven't compared a gradient at Hg1 and Hg2 with measurement, so the known error doesn't cover it.", "Where the asymmetry is near 1, Vzz's sign and axis say little."]}, "run_times": {"this_property": ["r²SCAN+rVV10 single point with electric field gradients (12 atoms, 96 k-points): 91 s on 4 vCPUs (Intel Xeon)."]}}